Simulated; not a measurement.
{"formula": "Ta3MnB7", "space_group": "Cmcm", "property": "magnetic ground state among collinear orders", "method": {"name": "r²SCAN", "program": "dft", "known_error": "On metals of V to Ni other than oxides and halides in our tests, it told rightly whether a magnet has a net moment or is an antiferromagnet in 82 of 96, made strong magnets' net moments 14% too large on average, and gave moments to 13 of 22 that have no magnetic order. Its competing phases and elements may have used any of our builds. Put on one zero, their energies agreed within 0.13 meV per atom in nine of ten, but about one magnetic run in fifty ended in another state."}, "notes": ["The values leave out spin–orbit coupling."], "structure": {"cell": {"a": 3.175, "b": 14.198, "c": 8.766}, "sites": [["Ta", "4c", 0, 0.2494, 0.25], ["Ta", "8f", 0, 0.1066, 0.5535], ["Mn", "4c", 0, 0.0483, 0.25], ["B", "4c", 0, 0.4324, 0.25], ["B", "8f", 0, 0.2728, 0.5336], ["B", "8f", 0, 0.3681, 0.6518], ["B", "8f", 0, 0.4854, 0.5947]], "relaxed_in": "r²SCAN", "starting_structure": "a calculated one from the Alexandria database"}, "values": {"magnetic_order": "none", "kind_of_order_is_decided_in_this_method": true, "net_moment_μB_per_formula_unit": 0.0}, "ground_state": {"method": "r²SCAN", "program": "dft", "energy_above_hull_meV_per_atom": 56}, "notes_on_the_results": {"notes": ["No lower state came from starting with parallel or opposed spins."]}}